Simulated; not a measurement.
{"formula": "Cs2KVI6", "space_group": "C2/m", "property": "refractive index and optical absorption", "method": {"name": "r²SCAN+U+rVV10 by independent particles, moved to HSE06's gap, without excitons, local fields, phonons or spin–orbit coupling", "program": "dft", "known_error": "We have no test on magnets, and in our tests on 54 other crystals with direct gaps over 1.2 eV, it missed the refractive index measured below the gap by 3% on average."}, "notes": ["In a magnet one shift for all transitions is crude, and those within an ion's own shell, which colour many such crystals, are missing. If p, d or f levels of I form a band edge, spin–orbit coupling mixes them, which can brighten a weak or forbidden transition, though not one that parity forbids, and can shrink the spread between polarisations.", "Spin–orbit coupling, which is left out, narrows the band gap by an estimated 0.12 eV, and may move the onsets by as much.", "HSE06 can hold up moments and open a false gap in a compound that is really a metal, as many with one d electron or a mixed valence are.", "The onsets share the error of HSE06's gap. In our tests on 44 magnetic insulators of 3d metals, HSE06 missed the measured gap, mostly an edge of absorption, by 0.7 eV on average, and was usually too wide.", "The remaining notes are on the crystal's structure and ground state.", "In our tests on five chlorides and bromides, the gap in r²SCAN with a U was up to 1.5 eV too narrow.", "With spin–orbit coupling a gap in r²SCAN+U+rVV10 is usually too narrow, so it needn't be nearer the real one than the gap without.", "r²SCAN+U+rVV10 can choose the wrong magnetic order, or give one to a crystal that really has none.", "With a U, an order of the d orbitals can distort a crystal far more than it really does."], "caution": "The crystal's structure or ground state is in some doubt; see the notes after the results.", "structure": {"cell": {"a": 14.52, "b": 8.322, "c": 8.79, "beta": 124.53}, "sites": [["Cs", "4i", 0.2464, 0, 0.7476], ["K", "2a", 0, 0, 0], ["V", "2d", 0, 0.5, 0.5], ["I", "4i", 0.2742, 0, 0.2111], ["I", "8j", 0.0376, 0.2641, 0.3168]], "relaxed_in": "r²SCAN+U+rVV10 (U = 1 eV on V)", "starting_structure": "a calculated one from the Alexandria database"}, "values": {"refractive_index_at_long_wavelengths": 1.95, "electronic_permittivity": 3.78, "refractive_index_at_589_nm": 2.16, "refractive_index_at_589_nm_by_polarisation": {"nearly perpendicular to the ab plane": 2.09, "along b": 2.19, "at 10° from a": 2.21}, "birefringence_at_long_wavelengths": 0.018, "birefringence_at_589_nm": 0.116, "abbe_number": null, "onset_of_direct_absorption_at_1_per_μm_eV": 2.16, "onset_above_band_gap_eV": 0.21, "onset_of_direct_absorption_at_10_per_μm_eV": 3.42, "direct_absorption_at_589_nm_per_μm": 0.26, "efficiency_of_an_ideal_solar_cell_0.5_μm_thick_by_direct_absorption_percent": 17.1}, "ground_state": {"method": "r²SCAN+U+rVV10", "program": "dft", "energy_above_hull_meV_per_atom": 41, "magnetic_order": "ferromagnetic", "kind_of_order_is_decided_in_this_method": false}, "notes_on_the_results": {"notes": ["Every transition is moved up by 0.90 eV, which makes the least direct gap 1.96 eV, as in HSE06. That is also its band gap, to within 0.02 eV.", "The transition across r²SCAN+U+rVV10's least direct gap, at Γ, is forbidden or nearly so: its Kane energy 2|p|²/m is under 0.01 eV. The first transition at that point whose mean Kane energy is 1 eV or more lies 1.52 eV higher.", "Some polarisation reaches 1 per μm at 2.14 eV, and at 2.24 eV all of them do, a spread of 0.10 eV. The first polarisation lies along b and the last at 46° from c, 90° apart.", "Up to 9 eV, the mean ε₂, smoothed by 0.1 eV, has 5 peaks, of which the lowest in energy and the most prominent are 1.1 at 2.4 eV, 2.0 at 3.6 eV, 2.7 at 5.4 eV and 5.5 at 7.4 eV.", "Light of 589 nm lies above the direct gap, so the index there is the real part of a complex one, which we haven't tested and which can change fast with the wavelength. The mean index doesn't rise from 656 nm to 486, where it is 2.06 and 1.96, so it has no Abbe number.", "Sunlight (AM1.5G) offers 15.8 mA/cm² above the band gap of 1.95 eV, of which a film 500 nm thick on a mirror, with no reflection at its front, absorbs 11.3. With only the radiative loss of a perfect absorber with that gap, a film's efficiency would be 17.1%.", "The remaining notes are on the crystal's structure and ground state.", "The crystal's relaxation moved far from the starting structure.", "The crystal's relaxation began in space group Fm-3m with 10 atoms in the primitive cell, and didn't keep that symmetry.", "The magnetic order is undecided, since the lowest states are too close to rank with confidence. The spins lie 8.3 Å or more apart and hardly couple, so they would be paramagnetic at all but the lowest temperatures."]}, "run_times": {"this_property": ["HSE06 single point with band energies (10 atoms, 16 k-points, bands at 4 k-points, spin-polarised): 77 s on 16 vCPUs (Intel Xeon).", "r²SCAN+U+rVV10 single point with independent-particle optics (10 atoms, 120 k-points, 60-point k-mesh for the optics, 150 bands, k·p interpolation between the k-points, spin-polarised): 1.7 min on 16 vCPUs (Intel Xeon).", "r²SCAN+U+rVV10 single point with independent-particle optics (10 atoms, 120 k-points, 1 k-point for the optics, 24 empty bands, spin-polarised): 2.1 min on 16 vCPUs (Intel Xeon).", "Together these used 82 vCPU-minutes."]}}